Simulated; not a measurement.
{"formula": "Cu2Zn0.25Mn0.75SiSe4", "space_group": "Pmn2_1", "property": "random alloy", "of": {"alloy": "Cu2Zn1-xMnxSiSe4", "x": 0.75}, "method": {"name": "r²SCAN on a special quasirandom cell of 128 atoms, at 0 K and without the entropy of mixing; the gap is HSE06's without spin–orbit coupling, from that cell's highest filled level to its lowest empty one", "program": "The DFT code, and icet 4.0 for the arrangement", "known_error": "We have no test on such alloys, and in our tests on seven alloys with a gap and no moments, whose interaction parameters were between 0 and 0.25 eV, those lay 0.03 eV from measured or fitted values on average, usually above."}, "notes": ["In our tests two codes' mixing energies differed by up to 1.3 meV per atom, which here would be 0.06 eV in the interaction parameter.", "Without a U, r²SCAN's gap in a compound with moments on an open d shell can be several times too narrow, or missing.", "r²SCAN can choose the wrong magnetic order for an end member, or give one to a crystal that really has none.", "The cell holds only 4 Zn atoms, so it is a rough stand-in for a random alloy.", "The distances are means over each shared site's 4 nearest atoms."], "values": {"band_gap_eV": null, "mixing_energy_meV_per_atom": 0.4, "interaction_parameter_eV_per_shared_site": 0.015, "formation_energy_eV_per_atom": -0.506, "net_spin_moment_μB_per_atom": 0.0, "mean_sizes_of_spin_moments_in_atomic_spheres_μB": {"Mn": 4.26}, "density_g_per_cm3": 5.09, "volume_Å3_per_atom": 21.54, "volume_above_vegards_law_percent": -0.1, "mean_nearest_neighbour_distances_Å": {"Zn–Se": 2.48, "Mn–Se": 2.54}}, "structure": {"cell": {"a": 7.861, "b": 6.759, "c": 6.485}, "sites": [["Cu", "4b", 0.2478, 0.1757, 0], [{"Zn": 0.25, "Mn": 0.75}, "2a", 0, 0.346, 0.4897], ["Si", "2a", 0, 0.673, 0.9904], ["Se", "2a", 0, 0.3507, 0.8791], ["Se", "2a", 0, 0.6887, 0.3454], ["Se", "4b", 0.2358, 0.8386, 0.869]], "relaxed_in": "r²SCAN", "starting_structure": "one between the relaxed Cu2ZnSiSe4 and Cu2MnSiSe4, both begun in the structure of Cu2ZnSiSe4, which is a calculated one from the Materials Project"}, "ground_state": {"method": "r²SCAN", "program": "dft", "energy_above_hull_meV_per_atom": 4}, "notes_on_the_results": {"notes": ["Its gap in HSE06 has no value. The magnetic cell is over our size limit for HSE06, of about 1370 valence electrons.", "Among measured and predicted phases the hull is of Cu3SiSe4 (I-42m), Cu2ZnSiSe4 (I-4), MnSe (F-43m), SiSe2 (P2_1/c) and Cu4Si (P2_13), and lies 4 meV per atom below the end members in this structure, from which the mixing energy is taken.", "The cell's spins were started in the antiferromagnetic order that was found for Cu2MnSiSe4. No other start was tried, so a lower state may exist, and a real alloy's spins may be disordered. The mixing energy is taken from each end member's own lowest state, which for Cu2ZnSiSe4 has no moments.", "The structure is the supercell's average, in Cu2ZnSiSe4's symmetry, and the atoms lie up to 0.07 Å from its sites. A learned potential took the relaxation's first steps, and DFT finished it.", "The formation energy is relative to fcc Cu, antiferromagnetic δ-Mn (lower in r²SCAN than its usual form), hcp Zn, diamond Si and trigonal Se.", "The MnSe on the hull lies 40 meV per atom below its usual form, which is in space group Fm-3m (COD 1541251).", "The SiSe₂ on the hull lies 9 meV per atom below a measured form, which is in space group Ibam (COD 2107125)."]}, "run_times": {"this_property": ["r²SCAN single point, 3 runs (16 atoms): from 18 s (128 k-points) to 59 s (120 k-points) on 4 vCPUs, summing to 1.7 min.", "r²SCAN relaxation (16 atoms, 54 k-points, 5 steps): 54 s on 4 vCPUs (Intel Xeon 6975P-C).", "r²SCAN single point with band energies (16 atoms, 72 k-points, bands at 92 k-points): 1.9 min on 4 vCPUs (Intel Xeon 6975P-C).", "r²SCAN single point with band energies (16 atoms, 72 k-points, bands at 4 k-points): 8 s on 16 vCPUs (AMD EPYC).", "The learned potential PET-OMat, first guess at the structure, which DFT may not use (16 atoms): 9 s on 4 vCPUs (AMD EPYC).", "r²SCAN single point, 8 runs (spin-polarised): from 39 s (16 atoms, 3×3×3 k-mesh, light settings) to 77 s (32 atoms, 12 k-points, light settings) on 4 vCPUs (Intel Xeon), summing to 7.2 min.", "r²SCAN single point, 8 runs (spin-polarised): from 11 s (32 atoms, 12 k-points, light settings) to 13 min (128 atoms, 18 k-points) on 16 vCPUs, summing to 16 min.", "r²SCAN relaxation, 2 runs (spin-polarised): 69 s (16 atoms, 54 k-points, 5 steps) and 15 min (128 atoms, 12 k-points, 4 steps) on 16 vCPUs (Intel Xeon).", "r²SCAN single point with band energies, 5 runs (spin-polarised): from 75 s (32 atoms, 54 k-points, bands at 5 k-points) to 47 min (128 atoms, 18 k-points, bands at 38 k-points) on 16 vCPUs, summing to 1.7 h.", "The learned potential PET-OMat, relaxations of the shaken end members, with the choice of their supercell (128 atoms): 40 s on 4 vCPUs (AMD EPYC).", "icet and the learned potential PET-OMat, search for a special quasirandom structure, and its relaxation to start DFT from (128 atoms): 31 s on 4 vCPUs (AMD EPYC).", "Together these used 36 vCPU-hours.", "Its runs, timed or not, include those on its pure end members."]}}